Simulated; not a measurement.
{"formula": "Mg4Ir7As6", "space_group": "Im-3m", "property": "relaxed structure and formation energy", "method": {"name": "r²SCAN", "program": "our DFT code", "known_error": "On compounds other than oxides and halides in our tests, it missed measured formation enthalpies by 0.06 eV per atom and volumes by 1.6% on average. Its competing phases and elements may have used any of our builds. Put on one zero, their energies agreed within 0.13 meV per atom in nine of ten, but about one magnetic run in fifty ended in another state."}, "notes": ["A learned potential took the relaxation's first steps, and DFT finished it. No distortion of lower symmetry was looked for, except any that an order of spins or orbitals brings, so the crystal may be unstable against one.", "The values with spin–orbit coupling rest on a further run, with no atom moved. All the others leave it out. In our tests on six compounds, our DFT code and VASP differed by 0.01 eV per atom on average in the coupling's effect on the formation energy.", "The hull is built from a list of measured and predicted phases of these elements, in the same method. Most of those were relaxed by a learned potential and then loosely by DFT, which in a few left the potential's cell as it was.", "In our tests the cohesive energies of 22 transition metals missed by 0.4 eV per atom on average, and a compound carries its elements' errors in proportion.", "The states at the Fermi level are averaged over about 0.1 eV.", "A label such as Ir1 counts that element's sites, in the structure's order.", "The formation energy is relative to hcp Mg, fcc Ir and black As (not its usual form).", "Our list of phases has no other structure of this formula, so none was compared."], "values": {"formation_energy_eV_per_atom": -0.502, "energy_above_hull_meV_per_atom": 6, "cohesive_energy_eV_per_atom": 4.85, "band_gap_eV": 0.0, "states_at_fermi_level_per_eV_per_atom": 0.35, "unenhanced_sommerfeld_coefficient_mJ_per_K2_per_mol_of_atoms": 0.82, "density_g_per_cm3": 11.75, "volume_Å3_per_atom": 15.72, "magnetic_order": "none", "formation_energy_with_spin_orbit_eV_per_atom": -0.481, "band_gap_with_spin_orbit_eV": 0.0, "states_at_fermi_level_with_spin_orbit_per_eV_per_atom": 0.34, "dimensions_of_bonding": 3, "is_polar": false, "nearest_neighbours_Å": {"Ir–As": 2.53, "Mg–Ir": 2.87}, "neighbours": {"Mg": "6 Ir at 2.87 Å and 6 As at 2.92 Å [MgAs₆ octahedron, angles 76 to 104°]", "Ir1": "6 As at 2.55 Å [IrAs₆ octahedron]", "Ir2": "4 As at 2.53 Å, 4 Ir at 2.87 Å and 4 Mg at 2.87 Å", "As": "5 Ir (4 at 2.53 and 1 at 2.55 Å) and 4 Mg at 2.92 Å"}, "lowest_mixture_of_other_formulas": [{"formula": "IrAs2", "space_group": "P2_1/c", "share_of_atoms": 0.388, "formation_energy_eV_per_atom": -0.555, "structure_is_from": "the Materials Project"}, {"formula": "MgIr3", "space_group": "Imm2", "share_of_atoms": 0.377, "formation_energy_eV_per_atom": -0.28, "structure_is_by_analogy": true}, {"formula": "Mg3As2", "space_group": "Ia-3", "share_of_atoms": 0.235, "formation_energy_eV_per_atom": -0.794, "structure_is_from": "the Materials Project"}], "energy_above_that_mixture_meV_per_atom": 6}, "measured": ["Measured at an unlisted temperature: a = 8.082 Å (Wurth et al., Zeitschrift für anorganische und allgemeine Chemie 627, 1213, 2001; COD 1526974). The relaxed volume is 1.3% larger. In the measured cell, the relaxed fractional coordinates put every atom within 0.03 Å of its measured place.", "Measured: volume 15.53 Å³/atom (diffraction)."], "structure": {"cell": {"a": 8.116}, "sites": [["Mg", "8c", 0.25, 0.25, 0.25], ["Ir", "2a", 0, 0, 0], ["Ir", "12d", 0.25, 0, 0.5], ["As", "12e", 0.3145, 0, 0]], "relaxed_in": "r²SCAN", "before_relaxation": {"source": "a measured one from the Crystallography Open Database", "space_group": "Im-3m", "cell": {"a": 8.082}, "sites": [["Mg", "8c", 0.25, 0.25, 0.25], ["Ir", "2a", 0, 0, 0], ["Ir", "12d", 0.25, 0, 0.5], ["As", "12e", 0.3119, 0, 0]]}}, "notes_on_the_results": {"notes": ["Through its 6 As, Mg shares faces with 2 Ir, edges with 6 Mg and 6 Ir, and corners with 6 Mg (Mg–As–Mg 159°) and 12 Ir. Through its 6 As, Ir1 shares faces with 8 Mg, and corners with 24 Ir (Ir–As–Ir 127°). Through its 4 As, Ir2 shares edges with 4 Mg and 6 Ir, and corners with 8 Mg and 4 Ir (Ir–As–Ir 127°).", "The relaxed crystal is itself among the listed phases, one from the Materials Project, and the Materials Project or the COD lists a sample in its space group.", "No lower state came from starting with parallel spins."]}, "run_times": {"relaxation_and_ground_state": ["Our DFT code, r²SCAN single point, 5 runs (17 atoms): from 7 s (5×5×5 k-mesh, light settings) to 16 s (32 k-points, spin-polarised) on 4 vCPUs (AMD EPYC), summing to 57 s.", "Our DFT code, r²SCAN relaxation (17 atoms, 6×6×6 k-mesh, 3 steps): 8 s on 16 vCPUs (AMD EPYC).", "Our DFT code, r²SCAN single point with band energies (17 atoms, 6×6×6 k-mesh, bands at 50 k-points): 7 s on 16 vCPUs (AMD EPYC).", "Our DFT code, r²SCAN single point with density of states (17 atoms, 4×4×4 k-mesh, 8×8×8 k-mesh for the density of states): 14 s on 4 vCPUs (AMD EPYC).", "Our DFT code, r²SCAN+SOC single point with density of states (17 atoms, 4×4×4 k-mesh, 8×8×8 k-mesh for the density of states): 18 s on 16 vCPUs (AMD EPYC).", "Together these used 14 vCPU-minutes."]}}